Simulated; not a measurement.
{"formula": "Li4Ca2MgSi2N6", "space_group": "C2/m", "property": "point defect", "of": {"defect": "Mg on Li's site"}, "method": {"name": "HSE06 supercell at one k-point, with the atoms held where r²SCAN left them after a search in PBEsol, and corrected for its size", "program": "VASP 6.6.1, with our DFT code for the band gap and the permittivities, and pydefect 0.10.1 for the correction"}, "notes": ["Charges from +1 to −1 were calculated, in a supercell of 90 atoms whose images lie 9.8 Å apart. There, at one mean-value k-point, away from Γ, VASP relaxed ten defect structures with PBEsol, and then, with r²SCAN, the best at each charge that the defect held. A relaxation stops, often at its first step in the second functional, once it is predicted to gain under 4 meV more in the first or 8 meV in the second, and that gain is counted. One that runs out of steps may have up to 50 meV left. The size correction (after Kumagai and Oba) uses a static permittivity of 10 to 31 by axis.", "Only the nearest neighbours are listed, so longer bonds may be left out.", "The remaining notes are on the crystal's structure and ground state.", "The gap in r²SCAN is typically 20 to 30% too narrow, by our tests."], "caution": "Some of these results are doubtful; see the notes after them.", "values": {"host_band_gap_eV": 4.59, "stable_charges": [1, 0], "further_charges_may_be_stable": true, "transition_levels": [{"charges": "+1/0", "above_valence_band_eV": null, "below_conduction_band_eV": null}]}, "structure": {"cell": {"a": 5.876, "b": 9.774, "c": 5.597, "beta": 94.88}, "sites": [["Li", "8j", 0.1611, 0.1711, 0.6244], ["Ca", "4g", 0, 0.3221, 0], ["Mg", "2a", 0, 0, 0], ["Si", "4i", 0.3213, 0, 0.3674], ["N", "4i", 0.378, 0, 0.6873], ["N", "8j", 0.1776, 0.1442, 0.2521]], "relaxed_in": "r²SCAN", "starting_structure": "a calculated one from the Materials Project"}, "ground_state": {"method": "r²SCAN", "program": "our DFT code", "energy_above_hull_meV_per_atom": 0, "magnetic_order": "none"}, "notes_on_the_results": {"notes": ["VASP then ran HSE06 on two of the defect's structures and on the perfect cell, with the atoms held. Those are the states that were stable in r²SCAN or might become so, and the hybrid hasn't tested any other charge. The valence-band top is the perfect cell's highest level, moved by r²SCAN's step from its k-point to the true top, and the gap of 4.6 eV is HSE06's by our DFT code.", "As the Fermi level rises through the gap, the defect's charge goes from +1 to 0. (+1/0) isn't settled: at a charge of 0, the study in r²SCAN, with self-interaction taken out, traps its electron, and the hybrid binds it less than that study does, and by under 0.6 eV if at all, on a structure from that study. It isn't known whether the defect can turn negative.", "Counting from the valence-band top, the study from r²SCAN's energies, in the same gap, has (+1/0) at 4.16 eV. That study's energy at a charge of 0 isn't plain r²SCAN's, whose self-interaction tends to spread a carrier. The trapped electron's energy is taken from its orbital, as calculated in the same structure without that carrier. Not all of that study's levels are settled.", "At a charge of +1, it has 4 N at 2.09 to 2.13 Å, 2 Li at 2.40 to 2.55 Å and 1 Si at 2.54 Å, where Li had 4 N at 2.11 to 2.18 Å, 2 Li at 2.25 to 2.38 Å and 1 Si at 2.45 Å.", "With self-interaction taken out, the study in r²SCAN traps an electron 0.43 eV from the conduction-band bottom, at a charge of 0. Methods can differ by half an eV or more on such a carrier, even on one structure.", "At a charge of −1 the extra electrons spread widely from each of the search's usual starting structures that settled in PBEsol, whose conduction band lies too low. So four distorted starting structures were relaxed again at a k-point where that band lies 0.18 eV higher. None gave a settled structure with those electrons localised in the gap. A DX centre isn't ruled out.", "These further numbers aren't settled. A state at a charge of 0 isn't counted, since a carrier is bound less than in r²SCAN with its self-interaction taken out. If it is counted, then by HSE06's own states, at +1 and 0, (+1/0) lies 0.14 eV below the conduction-band bottom.", "No starting structure put a second electron into the first one's distortion, so a state with two may lie lower than any here, which would deepen its level or add one.", "HSE06 often makes so wide a gap too narrow, by a few tenths of an eV or, in the widest, by over 2 eV, so levels may lie further from one edge or both than is given, and one just inside the true gap may be missed."], "on_the_method": {"known_error": "This sort of defect wasn't checked systematically, but donors' levels deeper than 0.1 eV were 0.3 eV from measured ones on average, and anion vacancies' 0.5 eV."}}, "run_times": {"this_property": ["Our DFT code, r²SCAN single point (15 atoms, 60 k-points): 8 s on 4 vCPUs (AMD EPYC).", "Our DFT code, HSE06 single point with band energies (15 atoms, 36 k-points, bands at 5 k-points): 34 s on 16 vCPUs (AMD EPYC).", "Our DFT code, r²SCAN single point with band energies (15 atoms, 126 k-points, bands at 4 k-points): 12 s on 4 vCPUs (AMD EPYC).", "Our DFT code, r²SCAN DFPT Γ-point phonons, permittivity and Born charges with their ground state (15 atoms, 60 k-points, further k-points of its own for the field's response): 26 s on 16 vCPUs (AMD EPYC).", "Our DFT code, r²SCAN DFPT Γ-point phonons with their ground state (15 atoms, 240 k-points): 39 s on 16 vCPUs (AMD EPYC).", "pydefect, finite-size charge corrections, 15 runs: 2 to 4 s each on 4 vCPUs, summing to 34 s.", "Its runs, timed or not, include those on the perfect crystal, and the semilocal search for the defect's structures."]}}